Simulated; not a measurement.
{"step": "TaCp(CO)2* → TaCp(CO)* + CO*", "abbreviations": {"Cp": "cyclopentadienyl, C5H5"}, "face": "ε-TaN(10-11)", "about": "Part of a network of reactions for the thermal atomic layer deposition of TaN on itself. The slab was cut from the crystal at rev-vdW-DF2's lattice (a = 5.210, c = 2.913 Å), and is 9.2 Å thick, with its lowest 58% of atoms held and N outermost. In rev-vdW-DF2 it had the lowest surface energy of 12 endings with the film's own formula, of 4 low-index faces that aren't polar, each in its smallest cell. In rev-vdW-DF2's tests of this slab with Cl, CO and an adatom, a finer k-mesh than the energies' moved an energy of adsorption by up to 0.02 eV (0.7%), a wider cell (where the site was the same) by 0.006 eV (0.3%), and more held layers by 0.03 eV (1.1%), where the percentages are of those energies' mean size. Vibrations are taken on a rigid slab, so by the reduced mass the stretch of a bond to one of its N, other than H's, can be a quarter or more too low. The film is taken to be this form of the crystal, though it may grow in another, or be amorphous.", "method": "Plane-wave PAW DFT in our DFT code. rev-vdW-DF2 made the structures and vibrations, from starts that learned potentials proposed, and r²SCAN+rVV10, optB88-vdW and RPBE are single points on those structures. optB88-vdW is close kin to rev-vdW-DF2, so their agreement shows little, and RPBE has no dispersion, so it binds large fragments too weakly. A star marks what is adsorbed. Each fragment is alone in its cell on a clean face, where a film that grows is crowded and rough. Energies are electronic, with no zero-point energy unless they say so. The slab is Ta84N84, with its lowest 98 atoms held, in a cell of 1.96 nm² by 27.5 Å, with a dipole correction. Its k-mesh is 2×2 shifted for structures and 2×2 shifted for energies, which are extrapolated from a Gaussian smearing of 0.2 eV. Each energy had a search for lower electronic states. rev-vdW-DF2's also tested for a magnet, and the other methods have spin only where it found one. Wavenumbers are with the slab held still, so by the reduced mass the stretch of a bond to one of its atoms is too low, by up to about half where that atom is much the lighter. Reactants and products are each at their lowest found, and apart, from runs that aren't among those timed here. Atoms count as bonded within 1.22 times the sum of their covalent radii plus 0.1 Å, and hollows of different stacking aren't told apart.", "search": "The learned potential PET-MAD began 18 scans and 40 guesses with the bonds half made, and refined the lowest, which it also tried at 24 other places. Another learned potential climbed from 32 copies of the lowest tops. DFT tried 2 of the lowest paths, and a lower one may exist. Moves between sites and conformers are taken to be faster than the step. One calculator jumped between all these structures, which is the likely cause of any warning on its trajectory's energy.", "known_errors": ["Against 15 barriers of small molecules on Ru, Rh, Ir and NiAl, derived from measurements (three are those of functionals that match molecular beams, one of them RPBE), the mean absolute error was 0.41 eV (46% of the mean size) in rev-vdW-DF2, 0.50 (55%) in r²SCAN+rVV10, 0.35 (39%) in optB88-vdW and 0.16 (18%) in RPBE. On average rev-vdW-DF2 put the 7 from the gas 0.56 eV (77%) too low, the 5 splittings on the surface 0.29 eV (31%) too low and the 3 recombinations 0.28 eV (22%) too high. In rev-vdW-DF2, 29 differences between them of over 0.2 eV (0.87 on average) were 58% off, and 86% had the right sign. So rev-vdW-DF2 missed our pass mark (0.2 eV and 25%, with differences under 50% off and 85% right in sign). RPBE met it. Trends between faces are barely tested. No measured case had a halogen, a precursor or a large ligand, or was on Mo or a silicide.", "In all 26 whole reactions that were checked against tabulated enthalpies (of metal halides, carbonyls and RuO₄), all four methods put the way from the gaseous precursor to the film too far uphill, by a mean 1.6 to 1.9 eV a molecule (47% to 57% of the mean size). Their spread doesn't show this error, and how it's shared among the steps is unknown.", "A random 162 steps were searched again on PET-MAD alone, about three times as hard and from another seed. In rev-vdW-DF2 its top was over 0.1 eV lower (about 14% of a typical barrier) in 24, and that much higher in 11. Only 10 of the lower ones were converged saddles that lead to the products, and those were at most 0.5 eV lower.", "As a test of the program alone, VASP made r²SCAN+rVV10 single points on the same structures for 1099 steps of smaller fragments without spin. Its barriers differed from our DFT code's by a mean 0.004 eV (0.6% of their mean size), and by at most 0.03."], "outcome": "The top is a saddle that was converged on DFT's forces, with a negative curvature along its mode. DFT relaxations from its two sides gave the structures before and after it. Those could stop at 0.05 eV/Å, so either may be a shelf and no true minimum.", "top_above_the_reactants_eV": {"rev-vdW-DF2": 0.04, "r²SCAN+rVV10": 0.07, "optB88-vdW": 0.04, "RPBE": -0.01, "range": "0.08 eV, of values near zero (0.03 eV without RPBE)"}, "reaction_energy_eV": {"rev-vdW-DF2": -0.47, "r²SCAN+rVV10": -0.52, "optB88-vdW": -0.46, "RPBE": -0.33, "range": "0.19 eV, 43% of their mean size (0.06 eV without RPBE)", "signs": "agree"}, "rates": {"about": "By transition-state theory, at kT/h over the highest in free energy of the top and the two sides, with no tunnelling, diffusion or count of equivalent paths. Where two fragments meet, a constant is per site, and is to be multiplied by both coverages. The adsorbate's atoms vibrate harmonically on a rigid slab, with imaginary modes and those under 50 cm⁻¹ raised to that, which understates the entropy of what is loosely bound.", "°C": [200, 300, 400], "forward": {"rev-vdW-DF2_zero_point_change_to_the_top_eV": -0.01, "rev-vdW-DF2_prefactor_over_the_top_at_300_°C_per_s": "5.0e+12", "log10_rate_constant_per_s": {"rev-vdW-DF2": [12.3, 12.4, 12.4], "r²SCAN+rVV10": [12.0, 12.1, 12.2], "optB88-vdW": [12.4, 12.4, 12.5], "RPBE": [12.9, 12.9, 12.9], "range": [0.9, 0.8, 0.7], "range_without_RPBE": [0.4, 0.3, 0.3]}}, "backward": {"rev-vdW-DF2_zero_point_change_to_the_top_eV": 0.01, "rev-vdW-DF2_prefactor_over_the_top_at_300_°C_per_s": "9.4e+12", "log10_rate_constant_per_s": {"rev-vdW-DF2": [7.3, 8.3, 9.1], "r²SCAN+rVV10": [6.5, 7.7, 8.5], "optB88-vdW": [7.5, 8.5, 9.2], "RPBE": [9.5, 10.1, 10.6], "range": [3.0, 2.4, 2.1], "range_without_RPBE": [1.0, 0.8, 0.7]}}}, "in_rev-vdW-DF2": {"apart": {"TaCp(CO)2*": "Ta to 2 N and 4 Ta; C to 2 Ta (×2); O to 1 Ta (×2)", "TaCp(CO)*": "Ta to 2 N and 3 Ta; C to 2 Ta; O to 2 Ta", "CO*": "C to 3 Ta; O to 2 Ta"}, "along_the_path": {"before": {"eV_against_the_top_on_the_structures_mesh": -0.04, "parting_Ta1–C12_Å": 2.6, "bonded": "Ta to 2 N and 4 Ta; C to 2 Ta (×2); O to 1 Ta (×2)"}, "top": {"eV_against_the_top_on_the_structures_mesh": 0.0, "parting_Ta1–C12_Å": 2.68, "bonded": "Ta to 2 N and 4 Ta; C to 2 Ta (×2); O to 1 Ta"}, "after": {"eV_against_the_top_on_the_structures_mesh": -0.31, "parting_Ta1–C12_Å": 3.19, "bonded": "Ta to 2 N and 4 Ta; C to 1 Ta; C to 2 Ta; O to 1 Ta"}}, "at_the_top": {"bonds_to_the_slab_Å": {"Ta1–N(s)": [2.1, 2.22], "Ta1–Ta(s)": [2.88, 3.04, 3.28, 3.42], "C12–Ta(s)": [2.08, 2.56], "C14–Ta(s)": [2.22, 2.25], "O15–Ta(s)": [2.05]}, "own_bonds_Å": {"Ta1–C2": 2.42, "Ta1–C4": 2.46, "C2–C4": 1.42, "Ta1–C6": 2.46, "C4–C6": 1.42, "Ta1–C8": 2.42, "C6–C8": 1.42, "Ta1–C10": 2.39, "C2–C10": 1.43, "C8–C10": 1.42, "Ta1–C12": 2.68, "C12–O13": 1.23, "Ta1–C14": 2.08, "C14–O15": 1.34}, "bader_charge_e": -1.05, "bader_charges_e": {"Ta1": 1.79, "C2": -0.12, "C4": -0.15, "C6": -0.13, "C8": -0.15, "C10": -0.15, "C12": 0.07, "O13": -1.16, "C14": -0.34, "O15": -1.1}, "work_function_eV": {"clean": 4.27, "with_it": 4.23}, "d_band_centre_of_the_bonded_atoms_when_clean_eV": 0.92, "largest_move_of_a_slab_atom_Å": 0.23, "wavenumbers_cm-1": "64i 55 63 84 125 139 151 191 196 297 298 311 328 349 432 462 475 481 596 603 667 807 816 830 834 837 907 922 1001 1006 1050 1056 1121 1147 1244 1355 1364 1420 1427 1519 3137 3141 3151 3163 3175", "structure_Å": "Ta1 0.00 0.00 1.20; C2 -1.21 0.23 3.28; H3 -2.25 0.54 3.24; C4 -0.08 1.08 3.40; H5 -0.10 2.16 3.46; C6 1.08 0.27 3.39; H7 2.10 0.62 3.45; C8 0.68 -1.09 3.24; H9 1.35 -1.94 3.18; C10 -0.74 -1.12 3.18; H11 -1.37 -1.99 3.06; C12 2.63 0.38 0.87; O13 3.19 -0.49 1.52; C14 -2.00 -0.23 0.69; O15 -3.15 -0.57 1.29; Ta(s) -1.15 -0.97 -1.26; Ta(s) 2.12 -1.44 -0.85; Ta(s) -1.59 2.25 -0.84; N(s) -0.07 0.84 -0.86; Ta(s) 1.83 1.79 -0.43; N(s) 0.34 -1.78 0.14; Ta(s) -3.83 0.13 -0.51"}}, "notes": ["Whatever has over nine atoms other than H is in a wider cell than the rest. Each energy is taken against its own cell's clean slab."], "doubts": ["Some of these results are doubtful; see the notes after them."], "notes_on_the_results": {"doubts": ["TaCp(CO)2* has a pose 0.38 eV lower in rev-vdW-DF2 that counts as broken, though its Ta–C distance is only 2.97 Å, so its energy depends on where a bond is taken to end."]}, "run_times": ["a search for a fragment's poses with the learned potential PET-MAD (183 atoms): 1,362 s on 16 vCPUs (AMD EPYC).", "a search for a step's saddles with the learned potential PET-MAD (183 atoms): 2,278 s on 16 vCPUs (AMD EPYC).", "rev-vdW-DF2 search for a saddle and its ends in our DFT code, with the learned potential PET-MAD choosing the steps, 3 runs (183 atoms): 2,432 to 6,306 s each on 16 vCPUs (AMD EPYC, Intel Xeon).", "rev-vdW-DF2 relaxation of a slab in our DFT code (168 atoms): 202 s on 16 vCPUs (Intel Xeon).", "a run of our DFT code that needed more memory, 2 runs (168 to 183 atoms): 312 to 616 s each on 16 vCPUs (AMD EPYC).", "rev-vdW-DF2 single point on a slab in our DFT code, with a search for lower electronic states, 2 runs (168 to 183 atoms): 890 to 1,584 s each on 32 vCPUs (AMD EPYC, Intel Xeon).", "r²SCAN+rVV10 single point on a slab in our DFT code, with a search for lower electronic states, 2 runs (168 to 183 atoms): 512 to 1,000 s each on 16 vCPUs (AMD EPYC, Intel Xeon).", "optB88-vdW single point on a slab in our DFT code, with a search for lower electronic states, 2 runs (168 to 183 atoms): 496 to 646 s each on 16 vCPUs (Intel Xeon).", "RPBE single point on a slab in our DFT code, with a search for lower electronic states, 2 runs (168 to 183 atoms): 198 to 431 s each on 16 vCPUs (AMD EPYC, Intel Xeon).", "rev-vdW-DF2 single point on a slab in our DFT code, with a search for lower electronic states (168 atoms): 192 s on 16 vCPUs (AMD EPYC).", "searches for saddles and their ends with a learned potential, and not DFT (183 atoms): 22 s on one shared H100.", "rev-vdW-DF2 force constants of an adsorbate by finite differences in our DFT code, 3 runs (183 atoms): 3,063 to 5,216 s each on 16 vCPUs (AMD EPYC, Intel Xeon)."]}